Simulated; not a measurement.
{"material": "amorphous Ta₃₁Te₆₉ oxide", "nominal_atomic_percent": {"O": 68.3, "Ta": 9.83, "Te": 21.87}, "how_its_cells_were_made": "The learned potential PET-MAD-S 1.6 cooled 6 melts of about 101 atoms (starting temperature 3700 to 4400 K) at 81 to 96 K/ps, with its pressure corrected to DFT's, to 45% of their starting temperature, and then to 300 K in a few ps. VASP, in r²SCAN+rVV10 without spin, then relaxed each glass's atoms and volume at 0 K. Springs kept the hot anions from pairing. So fast a quench leaves more disorder than a real glass has, and the composition may really crystallise or unmix.", "cell": "Number 1 of 6. One cell's values scatter about the glass's.", "atoms_in_the_cell": {"O": 69, "Ta": 10, "Te": 22}, "structure": {"method": "A learned potential's quench, last relaxed in r²SCAN+rVV10 by our DFT code.", "cubic_cell_side_angstrom": 11.7, "positions_angstrom": {"O": [[2.69, 2.23, 5.94], [1.79, 11.08, 7.84], [10.44, 2.28, 10.3], [7.83, 2.05, 7.98], [3.2, 4.09, 9.78], [3.52, 7.12, 9.62], [7.05, 3.03, 1.61], [1.49, 3.79, 1.21], [5.28, 5.48, 8.27], [10.1, 10.05, 1.41], [4.36, 5.68, 3.72], [3.43, 7.26, 0.57], [4.98, 2.55, 8.37], [5.82, 0.79, 2.22], [5.17, 5.3, 11.12], [2.86, 5.99, 7.04], [11.34, 1.65, 5.03], [7.9, 1.73, 10.65], [8.46, 0.84, 1.4], [11.6, 0.56, 2.16], [1.7, 9.01, 10.29], [7.89, 6.39, 0.4], [8.23, 5.92, 7.8], [2.65, 8.08, 5.3], [8.24, 6.24, 3.07], [6.28, 6.23, 5.67], [11.62, 5.74, 7.96], [6.03, 0.17, 9.13], [10.75, 3.22, 1.09], [10.9, 9.14, 8.38], [5.57, 2.0, 5.79], [5.74, 6.22, 1.77], [6.33, 8.04, 3.7], [0.33, 8.99, 5.59], [6.48, 10.58, 4.05], [5.48, 8.76, 10.95], [1.6, 11.48, 5.19], [1.32, 9.76, 2.76], [1.53, 8.09, 7.84], [9.14, 4.71, 10.43], [9.81, 3.7, 7.97], [6.46, 9.26, 8.21], [9.19, 11.02, 3.91], [4.32, 0.09, 7.16], [6.62, 4.18, 3.98], [9.23, 2.81, 3.63], [6.97, 11.44, 6.59], [7.71, 9.02, 5.75], [10.21, 7.26, 6.31], [10.28, 7.2, 1.16], [5.36, 2.48, 11.21], [4.01, 2.87, 3.72], [10.96, 4.24, 5.64], [2.74, 0.51, 2.24], [3.2, 10.01, 0.56], [8.57, 4.64, 5.69], [3.79, 10.21, 4.12], [10.93, 11.27, 6.75], [1.83, 4.76, 3.87], [1.5, 2.0, 9.06], [9.32, 7.37, 10.06], [7.01, 3.98, 9.48], [8.14, 10.0, 10.31], [11.12, 5.37, 2.76], [4.0, 10.03, 9.38], [11.02, 9.1, 10.95], [0.58, 4.23, 10.36], [7.33, 9.87, 1.86], [6.08, 11.35, 11.68]], "Ta": [[6.35, 6.19, 3.6], [10.09, 5.48, 6.97], [9.84, 11.62, 2.25], [6.39, 10.17, 10.0], [2.11, 9.78, 4.47], [3.52, 8.73, 10.95], [6.79, 1.4, 0.37], [5.14, 3.75, 9.84], [8.88, 3.02, 9.49], [6.21, 1.26, 7.57]], "Te": [[1.58, 11.15, 1.37], [1.62, 3.81, 8.78], [9.35, 8.63, 0.02], [0.71, 0.73, 6.6], [7.23, 2.52, 3.4], [5.57, 10.62, 2.23], [3.43, 4.41, 4.75], [1.3, 7.09, 6.28], [4.23, 7.01, 7.93], [10.4, 9.33, 6.55], [7.95, 9.29, 3.72], [9.83, 2.7, 5.52], [6.98, 4.85, 6.76], [7.86, 6.14, 10.22], [3.97, 1.31, 4.95], [0.26, 8.01, 9.56], [4.17, 5.58, 0.97], [6.11, 9.78, 6.4], [3.29, 0.01, 8.76], [0.28, 2.65, 11.47], [0.35, 3.72, 2.72], [9.37, 5.6, 1.63]]}}, "density": {"method": "The volume that VASP's r²SCAN+rVV10 gave after the learned potential's quench.", "known_error": "It was 4% from the measured density (root mean square) in 45 oxide glasses and dense films.", "g_per_cm3": 5.93}, "thermal_conductivity": {"method": "Calculated by the harmonic theory of Allen and Feldman, in r²SCAN+rVV10 without spin, by our plane-wave PAW DFT code. That relaxed the cell's atoms again at its volume, to 0.003 eV/Å, and found its force constants by perturbation theory, at 500 eV and Γ. They were interpolated to 4×4×4 wavevectors, with the long-ranged forces of the Born charges. A mode's diffusivity sums its couplings to the others by the heat flux, and we gave that sum's delta function a Gaussian's standard deviation of 0.95 meV, which is four spacings of the lower half of the modes. The modes have Bose–Einstein statistics, and the structure is frozen at every temperature. Anharmonicity, the long free paths of sound waves, any electrons' heat and a film's interfaces are left out.", "known_error": "It usually reads low, and it failed its check on films. For about 55 bulk oxide glasses at room temperature, it gave a median 0.8 of the measured value, and 0.65 to 1.1 for eight in ten. About a quarter of those were measured as diffusivities, which we multiplied by our own heat capacities. For 19 oxide and nitride films the median was 0.8 too, but that range was 0.5 to 1.6, and it predicted the changes between one laboratory's films no better than assuming none. In–Zn and In–Ga–Zn oxides read 0.45 to 0.75, and no oxide of Hf or Zr could be checked. Other temperatures are nearly unchecked, and the cold values can be much lower still, as Si₃N₄'s was at 100 K.", "cautions": ["Some of these results are doubtful; see the notes after them."], "at_300_k_w_per_m_k": 0.508, "along_x_y_and_z_at_300_k_w_per_m_k": [0.502, 0.504, 0.518], "by_temperature_w_per_m_k": {"100 K": 0.297, "150 K": 0.379, "200 K": 0.436, "250 K": 0.478, "300 K": 0.508, "400 K": 0.547, "500 K": 0.57, "600 K": 0.584}, "notes_on_the_results": {"cautions": ["In this cell, some interpolated modes away from Γ are imaginary, and are left out."]}}, "dielectric_response": {"method": "Perturbation theory in r²SCAN+rVV10 by our DFT code, on a shifted 2×2×2 mesh, with the ions' part from the harmonic modes at Γ. One soft mode can dominate that part in a cell.", "known_error": "These weren't themselves checked against measurements. In 356 oxide cells both constants were a median 2% above those of a method in VASP, whose static constant erred by about 25% against measured oxides. That one was 1.6 to 1.8 times too high for five of nine films with much La or Zr, and only 0.4 to 0.6 of the four highest measured constants, those of Nb₂O₅, SrTa₂O₆, LaLuO₃ and a bismuth borate.", "electronic_dielectric_constant": 4.26, "static_dielectric_constant": 19.6, "mean_born_charges_e": {"O": -2.26, "Ta": 6.19, "Te": 4.29}}, "run_times": ["r²SCAN+rVV10 relaxation, perturbation theory with a field and Allen–Feldman sums in our DFT code (101 atoms): 695 s on 16 vCPUs (AMD EPYC)."]}